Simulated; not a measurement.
{"formula": "Pd6CuSb2", "space_group": "C2/m", "property": "Bader charges", "method": {"name": "r²SCAN, with Bader's analysis of the density", "program": "our DFT code", "known_error": "In our tests on over 100 crystals, our DFT code's and VASP's mean charges of an element differed by 0.01 e in the median, and by about 0.3 e at most, in perchlorates, where our DFT code's match a calculation with all the electrons."}, "notes": ["Sites are numbered by element in the order of the structure's list, and are given only where an element's atoms differ by 0.05 e or more.", "A Bader charge is not an oxidation state: in a salt it's usually smaller, and in an alloy it also counts how the atoms share the space.", "Our own script averages the atoms' charges, and gives any maximum of the density on a bond between two like atoms of a non-metal or metalloid to those atoms.", "Electrons between the atoms, as in an electride, count as an atom's unless the density has a maximum there.", "The values leave out spin–orbit coupling."], "values": {"mean_charges_e": {"Pd": -0.24, "Cu": 0.26, "Sb": 0.59}, "charges_of_unlike_sites_e": {"Pd1": -0.25, "Pd2": -0.21, "Pd3": -0.26}, "mean_basin_volumes_Å3": {"Pd": 16.1, "Cu": 11.6, "Sb": 17.2}}, "structure": {"cell": {"a": 8.554, "b": 4.172, "c": 8.244, "beta": 103.92}, "sites": [["Pd", "4i", -0.0007, 0, 0.682], ["Pd", "4i", 0.3358, 0, 0.4362], ["Pd", "4i", 0.3489, 0, 0.087], ["Cu", "2a", 0, 0, 0], ["Sb", "4i", 0.3212, 0, 0.7577]], "relaxed_in": "r²SCAN", "starting_structure": "a calculated one from the Alexandria database"}, "ground_state": {"method": "r²SCAN", "program": "our DFT code", "energy_above_hull_meV_per_atom": 37, "magnetic_order": "none"}, "run_times": {"this_property": ["Our DFT code, r²SCAN single point with Bader charges (9 atoms, 576 k-points): 16 s on 16 vCPUs (AMD EPYC)."]}}